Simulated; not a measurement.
{"formula": "HfIrZn", "space_group": "Cmcm", "property": "relaxed structure and formation energy", "method": {"name": "r²SCAN", "program": "dft", "known_error": "On alloys and other crystals with few anions or none in our tests, it missed measured formation enthalpies by 0.05 eV per atom and volumes by 1.5% on average. Its competing phases and elements may have used one too. Put on one zero, their energies agreed within 0.13 meV per atom in nine of ten, but about one magnetic run in fifty ended in another state."}, "notes": ["A learned potential took the relaxation's first steps, and DFT finished it. No distortion of lower symmetry was looked for, except any that an order of spins or orbitals brings, so the crystal may be unstable against one.", "The values with spin–orbit coupling rest on a further run, with no atom moved. All the others leave it out.", "The hull is built from a list of measured and predicted phases of these elements, in the same method. Most of those were relaxed by a learned potential and then loosely by DFT, which in a few left the potential's cell as it was.", "In our tests the cohesive energies of 22 transition metals missed by 0.4 eV per atom on average, and a compound carries its elements' errors in proportion.", "The states at the Fermi level are averaged over about 0.1 eV.", "The formation energy is relative to hcp Hf, fcc Ir and hcp Zn.", "Our list of phases has no other structure of this formula, so none was compared."], "values": {"formation_energy_eV_per_atom": -0.825, "energy_above_hull_meV_per_atom": 0, "cohesive_energy_eV_per_atom": 5.81, "band_gap_eV": 0.0, "states_at_fermi_level_per_eV_per_atom": 0.34, "unenhanced_sommerfeld_coefficient_mJ_per_K2_per_mol_of_atoms": 0.79, "density_g_per_cm3": 14.43, "volume_Å3_per_atom": 16.72, "magnetic_order": "none", "formation_energy_with_spin_orbit_eV_per_atom": -0.825, "band_gap_with_spin_orbit_eV": 0.0, "states_at_fermi_level_with_spin_orbit_per_eV_per_atom": 0.34, "dimensions_of_bonding": 3, "is_polar": false, "nearest_neighbours_Å": {"Zn–Zn": 2.58, "Ir–Zn": 2.64, "Hf–Ir": 2.71}, "neighbours": {"Hf": "5 Ir (2 at 2.71, 2 at 2.79 and 1 at 2.92 Å), 6 Zn (2 at 2.93 and 4 at 3.17 Å) and 4 Hf at 3.39 Å", "Ir": "4 Zn at 2.64 Å and 5 Hf (2 at 2.71, 2 at 2.79 and 1 at 2.92 Å)", "Zn": "2 Zn at 2.58 Å, 4 Ir at 2.64 Å and 6 Hf (2 at 2.93 and 4 at 3.17 Å)"}, "shortest_distances_of_other_pairs_Å": {"Ir–Ir": 3.18}, "lowest_mixture_of_other_formulas": [{"formula": "HfIr", "space_group": "Cmcm", "share_of_atoms": 0.611, "formation_energy_eV_per_atom": -1.053, "structure_is_by_analogy": true}, {"formula": "HfIr2Zn20", "space_group": "Fd-3m", "share_of_atoms": 0.322, "formation_energy_eV_per_atom": -0.223, "structure_is_by_analogy": true}, {"formula": "Hf6Zn23", "space_group": "Fm-3m", "share_of_atoms": 0.068, "formation_energy_eV_per_atom": -0.219, "structure_is_from": "Alexandria"}], "energy_above_that_mixture_meV_per_atom": -95}, "structure": {"cell": {"a": 4.207, "b": 9.242, "c": 5.162}, "sites": [["Hf", "4c", 0, 0.2849, 0.25], ["Ir", "4c", 0, 0.6004, 0.25], ["Zn", "4a", 0, 0, 0]], "relaxed_in": "r²SCAN", "before_relaxation": {"source": "a calculated one from the Open Quantum Materials Database", "space_group": "Cmcm", "cell": {"a": 4.246, "b": 9.234, "c": 5.199}, "sites": [["Hf", "4c", 0, 0.2854, 0.25], ["Ir", "4c", 0, 0.6019, 0.25], ["Zn", "4a", 0, 0, 0]]}}, "notes_on_the_results": {"notes": ["The relaxed crystal is itself among the listed phases, one from OQMD.", "No lower state came from starting with parallel spins."]}, "run_times": {"relaxation_and_ground_state": ["The learned potential PET-MAD, first guess at the structure, which DFT may not use (6 atoms): 16 s on 4 vCPUs (AMD EPYC).", "r²SCAN single point, 5 runs (6 atoms): from 9 s (96 k-points, spin-polarised) to 21 s (960 k-points) on 4 vCPUs (AMD EPYC), summing to 69 s.", "r²SCAN relaxation (6 atoms, 384 k-points, 6 steps): 23 s on 4 vCPUs (AMD EPYC).", "r²SCAN relaxation (6 atoms, 960 k-points, 4 steps): 12 s on 16 vCPUs (AMD EPYC).", "r²SCAN single point with band energies (6 atoms, 480 k-points, bands at 357 k-points): 10 s on 16 vCPUs (AMD EPYC).", "r²SCAN single point with density of states (6 atoms, 300 k-points, 2,400-point k-mesh for the density of states): 11 s on 16 vCPUs (AMD EPYC).", "r²SCAN+SOC single point with density of states (6 atoms, 300 k-points, 2,400-point k-mesh for the density of states): 28 s on 16 vCPUs (AMD EPYC).", "Together these used 23 vCPU-minutes."]}}